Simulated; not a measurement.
{"formula": "Li3Ce3PaS8", "space_group": "R-3m", "property": "magnetic ground state among collinear orders", "method": {"name": "r²SCAN", "program": "dft", "known_error": "On compounds of Ce, Yb and the actinides in our tests, it told rightly whether a magnet has a net moment or is an antiferromagnet in 29 of 41, and gave moments to 30 of 43 that have no magnetic order. Its competing phases and elements may have used any of our builds. Put on one zero, their energies agreed within 0.13 meV per atom in nine of ten, but about one magnetic run in fifty ended in another state."}, "notes": ["The moments are spins alone, and a site's is that within a sphere whose radius is about 0.4 of its atom's shortest bond.", "The values with spin–orbit coupling rest on a further run, with no atom moved and the spins started along c. All the others leave it out. A small change in Ce's spin doesn't show that the coupling matters little.", "Few compounds of Pa have been made, so a missing competing phase is likelier than usual.", "r²SCAN leaves the 4f electron of trivalent Ce at the Fermi level, which can make an insulator a metal. A partly filled 4f shell has several states in r²SCAN, and a calculation can end in one that is up to 0.1 eV per atom above the lowest.", "A partly filled 5f shell has several states in r²SCAN, and a calculation can end in one that is up to 0.1 eV per atom above the lowest, with another gap and another ranking of the magnetic orders.", "The moments on protactinium are the spins alone, without the orbital moment, which opposes the spin and is usually as large or larger. The real moments on protactinium, and their order, may be quite different, or they may vanish.", "The fillings of the 5f orbitals in these states weren't compared, so some of the difference between them may not be a coupling of the spins.", "r²SCAN puts the filled 5f levels of protactinium too high and the empty ones too low, so the real gap may be much wider than r²SCAN's.", "The ground state's two gaps alone don't show whether spin–orbit coupling has inverted the bands.", "With spin–orbit coupling a gap in r²SCAN is usually too narrow, unless the bands are inverted, so it needn't be nearer the real one than the gap without.", "The moment on Ce is the spin alone, without the orbital moment, which opposes the spin and is usually larger."], "caution": "Some of these results are doubtful; see the notes after them.", "structure": {"cell": {"a": 8.259, "c": 18.371}, "sites": [["Li", "9d", 0.5, 0, 0.5], ["Ce", "9e", 0.5, 0, 0], ["Pa", "3a", 0, 0, 0], ["S", "6c", 0, 0, 0.2491], ["S", "18h", 0.1586, 0.8414, 0.0823]], "relaxed_in": "r²SCAN", "starting_structure": "a calculated one from the Alexandria database"}, "values": {"magnetic_order": "ferromagnetic", "kind_of_order_is_decided_in_this_method": false, "net_moment_μB_per_formula_unit": 4.0, "magnetisation_T": 0.13, "site_moments_μB": {"Ce": 1.0, "Pa": 0.84}, "with_spin_orbit": {"sizes_of_spin_moments_μB": {"Ce": 1.0, "Pa": 0.75}, "net_spin_moment_μB_per_formula_unit": 3.9}, "without_it_on_the_same_k_points": {"sizes_of_spin_moments_μB": {"Ce": 1.0, "Pa": 0.84}, "net_spin_moment_μB_per_formula_unit": 4.0}, "list_of_orders": [{"order": "spins opposed in 2/3 of the Ce–Ce pairs at 4.13 Å, 2/3 at 6.57 Å and 1/3 of the Ce–Pa pairs at 4.13 Å", "energy_meV_per_magnetic_atom": -84}, {"order": "spins opposed in 2/3 of the Ce–Ce pairs at 4.13 Å, 2/3 at 6.57 Å and 2/3 of the Ce–Pa pairs at 4.13 Å", "energy_meV_per_magnetic_atom": -83}, {"order": "Ce opposed to Pa (spins opposed in none of the Ce–Ce pairs at 4.13 Å, none at 6.57 Å and all of the Ce–Pa pairs at 4.13 Å)", "energy_meV_per_magnetic_atom": 0}]}, "ground_state": {"method": "r²SCAN", "program": "dft", "energy_above_hull_meV_per_atom": 59}, "notes_on_the_results": {"notes": ["By their coarse meshes of k-points, the list's energies can be several meV off.", "The magnetic order is undecided, since the runs disagree on how the lowest states rank. The values are for one of them.", "This is the lowest state found from seven collinear starts. The list's distances and energies, per Ce or Pa atom, are from rougher runs with fewer k-points, on the structure relaxed from parallel spins. With the two compared states relaxed and with the full k-points, the lowest of them no longer lies lower. The list leaves out further states, from +0.1 up."]}}